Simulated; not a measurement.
{"formula": "Lu2Cu2O5", "space_group": "Pna2_1", "property": "infrared spectrum", "method": {"name": "r²SCAN, from the harmonic vibrations at Γ and the Born charges, with those charges from Berry phases, and with the electronic permittivity in HSE06", "program": "dft", "known_error": "In our tests of r²SCAN on 200 measured infrared and Raman lines of 41 crystals, half of the frequencies were within 1.6% and nine in ten within 7%, soft ones worst, but no intensity was compared with a measurement; none of those tests was on a magnet."}, "notes": ["In our tests HSE06's electronic permittivity was 5% below the measured one in MnO, and 7 to 25% below PBEsol+U's in four oxides.", "By symmetry, the optical modes are 27A2, seen in Raman spectra alone; and 26A1 + 26B1 + 26B2, seen in both Raman and infrared spectra.", "Only a few kinds of bond are examined in naming a mode's motion, so it may also stretch others.", "The lines are at their harmonic, transverse frequencies. Stability away from Γ wasn't calculated. Intensities are areas, averaged over directions and for a mole of the formula as it's written. A relative one has the largest as 100, and is null where symmetry forbids the line. Brackets give the direction of the field that is absorbed. Only the main shares of the kinetic energy are given.", "The remaining notes are on the crystal's structure and ground state.", "r²SCAN can choose the wrong magnetic order, or give one to a crystal that really has none."], "caution": "The crystal's structure or ground state is in some doubt; see the notes after the results.", "values": {"infrared_active_lines": 78, "strongest_line_cm-1": 422, "its_intensity_km_per_mol": 1358, "total_intensity_km_per_mol": 5482, "highest_polar_longitudinal_frequency_cm-1": 648, "lines": [{"frequency_cm-1": 56, "symmetry": "A2", "relative_intensity": null, "raman_active": true, "kinetic_energy": "Lu 84%"}, {"frequency_cm-1": 60, "symmetry": "A1 (∥ c)", "relative_intensity": 0, "raman_active": true, "kinetic_energy": "Lu 77%"}, {"frequency_cm-1": 61, "symmetry": "B1 (∥ a)", "relative_intensity": 0, "raman_active": true, "kinetic_energy": "Lu 80%"}, {"frequency_cm-1": 63, "symmetry": "A2", "relative_intensity": null, "raman_active": true, "kinetic_energy": "Lu 71%, Cu 19%"}, {"frequency_cm-1": 65, "symmetry": "A1 (∥ c)", "relative_intensity": 0, "raman_active": true, "kinetic_energy": "Lu 68%, Cu 19%"}, {"frequency_cm-1": 72, "symmetry": "B1 (∥ a)", "relative_intensity": 0, "raman_active": true, "kinetic_energy": "Lu 89%"}, {"frequency_cm-1": 72, "symmetry": "B2 (∥ b)", "relative_intensity": 0, "raman_active": true, "kinetic_energy": "Lu 82%"}, {"frequency_cm-1": 75, "symmetry": "A1 (∥ c)", "relative_intensity": 0, "raman_active": true, "kinetic_energy": "Lu 88%"}, {"frequency_cm-1": 76, "symmetry": "A2", "relative_intensity": null, "raman_active": true, "kinetic_energy": "Lu 77%"}, {"frequency_cm-1": 80, "symmetry": "B2 (∥ b)", "relative_intensity": 0, "raman_active": true, "kinetic_energy": "Lu 86%"}, {"frequency_cm-1": 84, "symmetry": "A1 (∥ c)", "relative_intensity": 0, "raman_active": true, "kinetic_energy": "Lu 64%, Cu 24%"}, {"frequency_cm-1": 87, "symmetry": "A2", "relative_intensity": null, "raman_active": true, "kinetic_energy": "Lu 84%"}, {"frequency_cm-1": 89, "symmetry": "B2 (∥ b)", "relative_intensity": 0, "raman_active": true, "kinetic_energy": "Lu 85%"}, {"frequency_cm-1": 112, "symmetry": "B1 (∥ a)", "relative_intensity": 0, "raman_active": true, "kinetic_energy": "Lu 67%, Cu 24%"}, {"frequency_cm-1": 112, "symmetry": "B2 (∥ b)", "relative_intensity": 0, "raman_active": true, "kinetic_energy": "Lu 66%, Cu 24%"}, {"frequency_cm-1": 112, "symmetry": "A2", "relative_intensity": null, "raman_active": true, "kinetic_energy": "Lu 65%, Cu 25%"}, {"frequency_cm-1": 119, "symmetry": "B1 (∥ a)", "relative_intensity": 0, "raman_active": true, "kinetic_energy": "Lu 58%, Cu 39%"}, {"frequency_cm-1": 119, "symmetry": "B2 (∥ b)", "relative_intensity": 0, "raman_active": true, "kinetic_energy": "Cu 92%"}, {"frequency_cm-1": 120, "symmetry": "A2", "relative_intensity": null, "raman_active": true, "kinetic_energy": "Cu 93%"}, {"frequency_cm-1": 121, "symmetry": "A1 (∥ c)", "relative_intensity": 0, "raman_active": true, "kinetic_energy": "Cu 82%"}, {"frequency_cm-1": 123, "symmetry": "B1 (∥ a)", "relative_intensity": 0, "raman_active": true, "kinetic_energy": "Cu 84%"}, {"frequency_cm-1": 124, "symmetry": "A1 (∥ c)", "relative_intensity": 0, "raman_active": true, "kinetic_energy": "Cu 61%, Lu 34%"}, {"frequency_cm-1": 131, "symmetry": "B2 (∥ b)", "relative_intensity": 3, "raman_active": true, "kinetic_energy": "Cu 69%, Lu 29%"}, {"frequency_cm-1": 131, "symmetry": "A2", "relative_intensity": null, "raman_active": true, "kinetic_energy": "Cu 65%, Lu 32%"}, {"frequency_cm-1": 132, "symmetry": "A1 (∥ c)", "relative_intensity": 0, "raman_active": true, "kinetic_energy": "Cu 55%, Lu 43%"}, {"frequency_cm-1": 134, "symmetry": "B1 (∥ a)", "relative_intensity": 0, "raman_active": true, "kinetic_energy": "Cu 52%, Lu 46%"}, {"frequency_cm-1": 150, "symmetry": "A2", "relative_intensity": null, "raman_active": true, "kinetic_energy": "Lu 67%, Cu 27%"}, {"frequency_cm-1": 150, "symmetry": "B2 (∥ b)", "relative_intensity": 0, "raman_active": true, "kinetic_energy": "Lu 70%, Cu 24%"}, {"frequency_cm-1": 151, "symmetry": "B1 (∥ a)", "relative_intensity": 0, "raman_active": true, "kinetic_energy": "Lu 87%"}, {"frequency_cm-1": 163, "symmetry": "B1 (∥ a)", "relative_intensity": 5, "raman_active": true, "kinetic_energy": "Cu 51%, Lu 36%"}, {"frequency_cm-1": 175, "symmetry": "A2", "relative_intensity": null, "raman_active": true, "kinetic_energy": "Cu 41%, Lu 37%, O 23%"}, {"frequency_cm-1": 176, "symmetry": "B2 (∥ b)", "relative_intensity": 2, "raman_active": true, "kinetic_energy": "Cu 42%, Lu 36%, O 22%"}, {"frequency_cm-1": 191, "symmetry": "A1 (∥ c)", "relative_intensity": 13, "raman_active": true, "kinetic_energy": "Cu 53%, Lu 30%, O 17%"}, {"frequency_cm-1": 192, "symmetry": "B1 (∥ a)", "relative_intensity": 1, "raman_active": true, "kinetic_energy": "Cu 70%, Lu 17%"}, {"frequency_cm-1": 192, "symmetry": "A2", "relative_intensity": null, "raman_active": true, "kinetic_energy": "Cu 69%, Lu 16%"}, {"frequency_cm-1": 193, "symmetry": "B2 (∥ b)", "relative_intensity": 0, "raman_active": true, "kinetic_energy": "Cu 69%, Lu 17%"}, {"frequency_cm-1": 199, "symmetry": "A1 (∥ c)", "relative_intensity": 1, "raman_active": true, "kinetic_energy": "Lu 64%, Cu 28%"}, {"frequency_cm-1": 206, "symmetry": "B1 (∥ a)", "relative_intensity": 0, "raman_active": true, "kinetic_energy": "Cu 78%, O 20%"}, {"frequency_cm-1": 211, "symmetry": "A1 (∥ c)", "relative_intensity": 0, "raman_active": true, "kinetic_energy": "Cu 55%, O 23%, Lu 22%"}, {"frequency_cm-1": 215, "symmetry": "B2 (∥ b)", "relative_intensity": 8, "raman_active": true, "kinetic_energy": "Cu 51%, Lu 25%, O 24%"}, {"frequency_cm-1": 216, "symmetry": "A2", "relative_intensity": null, "raman_active": true, "kinetic_energy": "Cu 52%, Lu 24%, O 24%"}, {"frequency_cm-1": 248, "symmetry": "A2", "relative_intensity": null, "raman_active": true, "kinetic_energy": "Cu 73%, O 17%"}, {"frequency_cm-1": 249, "symmetry": "B2 (∥ b)", "relative_intensity": 0, "raman_active": true, "kinetic_energy": "Cu 74%, O 17%"}, {"frequency_cm-1": 249, "symmetry": "A1 (∥ c)", "relative_intensity": 0, "raman_active": true, "kinetic_energy": "Cu 56%, O 35%"}, {"frequency_cm-1": 258, "symmetry": "B1 (∥ a)", "relative_intensity": 0, "raman_active": true, "kinetic_energy": "Cu 56%, O 34%"}, {"frequency_cm-1": 293, "symmetry": "B1 (∥ a)", "relative_intensity": 4, "raman_active": true, "kinetic_energy": "O 91%"}, {"frequency_cm-1": 295, "symmetry": "A2", "relative_intensity": null, "raman_active": true, "kinetic_energy": "O 88%"}, {"frequency_cm-1": 296, "symmetry": "A1 (∥ c)", "relative_intensity": 0, "raman_active": true, "kinetic_energy": "O 90%"}, {"frequency_cm-1": 301, "symmetry": "A1 (∥ c)", "relative_intensity": 0, "raman_active": true, "kinetic_energy": "O 77%, Cu 17%"}, {"frequency_cm-1": 302, "symmetry": "B1 (∥ a)", "relative_intensity": 2, "raman_active": true, "kinetic_energy": "O 84%"}, {"frequency_cm-1": 309, "symmetry": "B2 (∥ b)", "relative_intensity": 60, "raman_active": true, "kinetic_energy": "O 84%"}, {"frequency_cm-1": 311, "symmetry": "B2 (∥ b)", "relative_intensity": 19, "raman_active": true, "kinetic_energy": "O 89%"}, {"frequency_cm-1": 317, "symmetry": "A2", "relative_intensity": null, "raman_active": true, "kinetic_energy": "O 84%"}, {"frequency_cm-1": 318, "symmetry": "B1 (∥ a)", "relative_intensity": 2, "raman_active": true, "kinetic_energy": "O 79%, Cu 15%", "motion": "stretches Cu–O"}, {"frequency_cm-1": 324, "symmetry": "B2 (∥ b)", "relative_intensity": 4, "raman_active": true, "kinetic_energy": "O 97%", "motion": "stretches Cu–O"}, {"frequency_cm-1": 325, "symmetry": "A2", "relative_intensity": null, "raman_active": true, "kinetic_energy": "O 95%", "motion": "stretches Cu–O"}, {"frequency_cm-1": 326, "symmetry": "B1 (∥ a)", "relative_intensity": 5, "raman_active": true, "kinetic_energy": "O 93%", "motion": "stretches Cu–O"}, {"frequency_cm-1": 330, "symmetry": "A1 (∥ c)", "relative_intensity": 0, "raman_active": true, "kinetic_energy": "O 85%", "motion": "stretches Cu–O"}, {"frequency_cm-1": 346, "symmetry": "A2", "relative_intensity": null, "raman_active": true, "kinetic_energy": "O 94%"}, {"frequency_cm-1": 356, "symmetry": "A1 (∥ c)", "relative_intensity": 3, "raman_active": true, "kinetic_energy": "O 97%"}, {"frequency_cm-1": 358, "symmetry": "B2 (∥ b)", "relative_intensity": 1, "raman_active": true, "kinetic_energy": "O 87%"}, {"frequency_cm-1": 360, "symmetry": "A1 (∥ c)", "relative_intensity": 1, "raman_active": true, "kinetic_energy": "O 96%"}, {"frequency_cm-1": 361, "symmetry": "B2 (∥ b)", "relative_intensity": 0, "raman_active": true, "kinetic_energy": "O 96%"}, {"frequency_cm-1": 362, "symmetry": "B2 (∥ b)", "relative_intensity": 1, "raman_active": true, "kinetic_energy": "O 96%"}, {"frequency_cm-1": 363, "symmetry": "A2", "relative_intensity": null, "raman_active": true, "kinetic_energy": "O 90%"}, {"frequency_cm-1": 363, "symmetry": "B1 (∥ a)", "relative_intensity": 0, "raman_active": true, "kinetic_energy": "O 99%"}, {"frequency_cm-1": 372, "symmetry": "A2", "relative_intensity": null, "raman_active": true, "kinetic_energy": "O 97%"}, {"frequency_cm-1": 373, "symmetry": "B1 (∥ a)", "relative_intensity": 6, "raman_active": true, "kinetic_energy": "O 98%"}, {"frequency_cm-1": 376, "symmetry": "B2 (∥ b)", "relative_intensity": 4, "raman_active": true, "kinetic_energy": "O 74%, Cu 26%", "motion": "stretches Cu–O"}, {"frequency_cm-1": 379, "symmetry": "A2", "relative_intensity": null, "raman_active": true, "kinetic_energy": "O 74%, Cu 25%", "motion": "stretches Cu–O"}, {"frequency_cm-1": 386, "symmetry": "A1 (∥ c)", "relative_intensity": 12, "raman_active": true, "kinetic_energy": "O 90%", "motion": "stretches Cu–O"}, {"frequency_cm-1": 396, "symmetry": "A1 (∥ c)", "relative_intensity": 67, "raman_active": true, "kinetic_energy": "O 79%, Cu 21%", "motion": "stretches Cu–O"}, {"frequency_cm-1": 398, "symmetry": "A1 (∥ c)", "relative_intensity": 2, "raman_active": true, "kinetic_energy": "O 75%, Cu 24%", "motion": "stretches Cu–O"}, {"frequency_cm-1": 415, "symmetry": "A1 (∥ c)", "relative_intensity": 0, "raman_active": true, "kinetic_energy": "O 89%", "motion": "stretches Cu–O"}, {"frequency_cm-1": 417, "symmetry": "B1 (∥ a)", "relative_intensity": 1, "raman_active": true, "kinetic_energy": "O 84%, Cu 15%", "motion": "stretches Cu–O"}, {"frequency_cm-1": 422, "symmetry": "B1 (∥ a)", "relative_intensity": 100, "raman_active": true, "kinetic_energy": "O 77%, Cu 21%", "motion": "stretches Cu–O"}, {"frequency_cm-1": 425, "symmetry": "A2", "relative_intensity": null, "raman_active": true, "kinetic_energy": "O 85%", "motion": "stretches Cu–O"}, {"frequency_cm-1": 425, "symmetry": "B2 (∥ b)", "relative_intensity": 1, "raman_active": true, "kinetic_energy": "O 85%", "motion": "stretches Cu–O"}, {"frequency_cm-1": 441, "symmetry": "A2", "relative_intensity": null, "raman_active": true, "kinetic_energy": "O 95%", "motion": "stretches Cu–O"}, {"frequency_cm-1": 441, "symmetry": "B2 (∥ b)", "relative_intensity": 0, "raman_active": true, "kinetic_energy": "O 95%", "motion": "stretches Cu–O"}, {"frequency_cm-1": 446, "symmetry": "A1 (∥ c)", "relative_intensity": 41, "raman_active": true, "kinetic_energy": "O 88%"}, {"frequency_cm-1": 456, "symmetry": "B1 (∥ a)", "relative_intensity": 0, "raman_active": true, "kinetic_energy": "O 90%", "motion": "stretches Cu–O"}, {"frequency_cm-1": 479, "symmetry": "A1 (∥ c)", "relative_intensity": 0, "raman_active": true, "kinetic_energy": "O 88%", "motion": "stretches Cu–O"}, {"frequency_cm-1": 487, "symmetry": "B1 (∥ a)", "relative_intensity": 12, "raman_active": true, "kinetic_energy": "O 93%", "motion": "stretches Cu–O"}, {"frequency_cm-1": 496, "symmetry": "B2 (∥ b)", "relative_intensity": 0, "raman_active": true, "kinetic_energy": "O 97%"}, {"frequency_cm-1": 496, "symmetry": "A2", "relative_intensity": null, "raman_active": true, "kinetic_energy": "O 97%"}, {"frequency_cm-1": 511, "symmetry": "B2 (∥ b)", "relative_intensity": 0, "raman_active": true, "kinetic_energy": "O 89%", "motion": "stretches Cu–O"}, {"frequency_cm-1": 511, "symmetry": "A2", "relative_intensity": null, "raman_active": true, "kinetic_energy": "O 90%", "motion": "stretches Cu–O"}, {"frequency_cm-1": 522, "symmetry": "A1 (∥ c)", "relative_intensity": 0, "raman_active": true, "kinetic_energy": "O 98%"}, {"frequency_cm-1": 526, "symmetry": "A2", "relative_intensity": null, "raman_active": true, "kinetic_energy": "O 96%", "motion": "stretches Cu–O"}, {"frequency_cm-1": 527, "symmetry": "B1 (∥ a)", "relative_intensity": 1, "raman_active": true, "kinetic_energy": "O 98%", "motion": "stretches Cu–O"}, {"frequency_cm-1": 527, "symmetry": "B2 (∥ b)", "relative_intensity": 0, "raman_active": true, "kinetic_energy": "O 96%", "motion": "stretches Cu–O"}, {"frequency_cm-1": 536, "symmetry": "B1 (∥ a)", "relative_intensity": 0, "raman_active": true, "kinetic_energy": "O 93%", "motion": "stretches Cu–O"}, {"frequency_cm-1": 548, "symmetry": "B2 (∥ b)", "relative_intensity": 0, "raman_active": true, "kinetic_energy": "O 93%", "motion": "stretches Cu–O"}, {"frequency_cm-1": 549, "symmetry": "A2", "relative_intensity": null, "raman_active": true, "kinetic_energy": "O 93%", "motion": "stretches Cu–O"}, {"frequency_cm-1": 553, "symmetry": "A1 (∥ c)", "relative_intensity": 6, "raman_active": true, "kinetic_energy": "O 100%", "motion": "stretches Cu–O"}, {"frequency_cm-1": 592, "symmetry": "B1 (∥ a)", "relative_intensity": 0, "raman_active": true, "kinetic_energy": "O 94%", "motion": "stretches Cu–O"}, {"frequency_cm-1": 599, "symmetry": "A1 (∥ c)", "relative_intensity": 0, "raman_active": true, "kinetic_energy": "O 97%", "motion": "stretches Cu–O"}, {"frequency_cm-1": 612, "symmetry": "B1 (∥ a)", "relative_intensity": 5, "raman_active": true, "kinetic_energy": "O 92%", "motion": "stretches Cu–O"}, {"frequency_cm-1": 621, "symmetry": "B1 (∥ a)", "relative_intensity": 0, "raman_active": true, "kinetic_energy": "O 98%"}, {"frequency_cm-1": 630, "symmetry": "B2 (∥ b)", "relative_intensity": 2, "raman_active": true, "kinetic_energy": "O 91%", "motion": "stretches Cu–O"}, {"frequency_cm-1": 631, "symmetry": "A2", "relative_intensity": null, "raman_active": true, "kinetic_energy": "O 92%", "motion": "stretches Cu–O"}, {"frequency_cm-1": 634, "symmetry": "A1 (∥ c)", "relative_intensity": 0, "raman_active": true, "kinetic_energy": "O 98%"}, {"frequency_cm-1": 637, "symmetry": "A2", "relative_intensity": null, "raman_active": true, "kinetic_energy": "O 96%"}, {"frequency_cm-1": 638, "symmetry": "B2 (∥ b)", "relative_intensity": 0, "raman_active": true, "kinetic_energy": "O 96%"}]}, "structure": {"cell": {"a": 10.689, "b": 3.404, "c": 12.34}, "sites": [["Lu", "4a", 0.0423, 0.2174, 0], ["Lu", "4a", 0.208, 0.2168, 0.3288], ["Cu", "4a", 0.0112, 0.3436, 0.7173], ["Cu", "4a", 0.2382, 0.1516, 0.612], ["O", "4a", 0.0712, 0.2806, 0.5665], ["O", "4a", 0.076, 0.724, 0.3572], ["O", "4a", 0.1248, 0.3255, 0.1645], ["O", "4a", 0.1782, 0.2139, 0.7633], ["O", "4a", 0.1743, 0.7193, 0.9723]], "relaxed_in": "r²SCAN", "starting_structure": "a measured one from the Crystallography Open Database"}, "ground_state": {"method": "r²SCAN", "program": "dft", "energy_above_hull_meV_per_atom": 33, "magnetic_order": "antiferromagnetic"}, "notes_on_the_results": {"notes": ["The Born charges, as means over directions and each element's atoms, are 3.90 for Lu, 1.67 for Cu and −2.23 for O. A line's dipole needn't follow from the mean Born charges, since their principal values run from 0.84 to 2.38 for Cu and from −2.98 to −1.82 for O.", "The remaining notes are on the crystal's structure and ground state.", "Without a U, the gap in r²SCAN of a compound with moments on an open d shell can be several times too narrow."]}, "run_times": {"this_property": ["r²SCAN finite-difference Γ-point phonons with their ground state (36 atoms, 81 k-points, spin-polarised): 5.1 h on 16 vCPUs (AMD EPYC).", "r²SCAN single point with Berry-phase polarisation, 55 runs (36 atoms, 132 k-points, spin-polarised): 11 to 31 min each on 16 vCPUs (AMD EPYC), summing to 18 h.", "HSE06 single point (36 atoms, 20 k-points, spin-polarised): 4.5 min on 16 vCPUs (AMD EPYC).", "HSE06 DFPT permittivity and Born charges with their ground state (36 atoms, 20 k-points, spin-polarised): 90 min on 32 vCPUs (AMD EPYC).", "Together these used 421 vCPU-hours."]}}